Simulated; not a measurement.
{"formula": "NbI5Br", "space_group": "Cm", "property": "electric field gradients and quadrupole couplings", "method": {"name": "r²SCAN+rVV10", "program": "dft", "known_error": "In our tests on 74 crystals, 83 quadrupole couplings of various elements lay typically 10% from the measured ones, and within 25% four times in five, though small ones can be far off."}, "notes": ["The gradients are for atoms at rest. Vzz is the tensor's principal value of largest size. A coupling is the size of eQVzz/h, for the isotope's tabulated quadrupole moment Q (Stone, IAEA, INDC(NDS)-0833, 2021). A site's number counts its element's sites in the structure's order.", "Spin–orbit coupling is left out, which can move the gradients at and beside I. In our tests it moved some heavy elements' by next to nothing, and Bi's in Bi₂Se₃ by over half."], "caution": "The crystal's structure or ground state is in some doubt; see the notes after the results.", "structure": {"cell": {"a": 10.627, "b": 10.961, "c": 6.337, "beta": 122.93}, "sites": [["Nb", "2a", 0, 0, 0], ["I", "2a", 0.2706, 0, 0.9407], ["I", "2a", 0.3009, 0, 0.469], ["I", "2a", 0.7198, 0, 0.5913], ["I", "4b", 0.0365, 0.2396, 0.9678], ["Br", "2a", 0.9175, 0, 0.2884]], "relaxed_in": "r²SCAN+rVV10", "starting_structure": "a calculated one from the Alexandria database"}, "values": {"sites": {"Nb": {"Vzz_1e21_V_per_m2": -6.67, "asymmetry": 0.78, "isotope": "93Nb", "quadrupole_coupling_size_MHz": 51.6, "highest_NQR_line_MHz": 8.15}, "I1": {"Vzz_1e21_V_per_m2": 81.8, "asymmetry": 0.73, "isotope": "127I", "quadrupole_coupling_size_MHz": 1362, "highest_NQR_line_MHz": 377}, "I2": {"Vzz_1e21_V_per_m2": 68.3, "asymmetry": 0.8, "isotope": "127I", "quadrupole_coupling_size_MHz": 1136, "highest_NQR_line_MHz": 311}, "I3": {"Vzz_1e21_V_per_m2": 26.2, "asymmetry": 0.63, "isotope": "127I", "quadrupole_coupling_size_MHz": 436, "highest_NQR_line_MHz": 123}, "I4": {"Vzz_1e21_V_per_m2": 31.8, "asymmetry": 0.35, "isotope": "127I", "quadrupole_coupling_size_MHz": 529, "highest_NQR_line_MHz": 155}, "Br": {"Vzz_1e21_V_per_m2": 22.7, "asymmetry": 0.22, "Vzz_axis": "towards a neighbouring Nb", "isotope": "79Br", "quadrupole_coupling_size_MHz": 169, "highest_NQR_line_MHz": 85.3}}}, "ground_state": {"method": "r²SCAN+rVV10", "program": "dft", "energy_above_hull_meV_per_atom": 118, "magnetic_order": "none"}, "notes_on_the_results": {"notes": ["By Löwdin's projections, Br's p orbital along the axis of Vzz holds 1.58 electrons, and the two across it 1.80 each on average. These counts move charge from anions to cations, so they compare only between sites with like neighbours, and to about 0.03 electron. In our tests such counts followed large changes of a gradient, but not always those of about 10%.", "At Nb, I1, I2, I3 and I4, a coarser mesh of k-points may change the gradient by up to a quarter, or by 0.04 × 10²¹ V/m² where it is small.", "The remaining notes are on the crystal's structure and ground state.", "In our runs, under 1% of the halogen-rich crystals that began from a measured structure were metals without moments. So the real crystal may distort, split its valences or take moments, and have a gap, though HSE06 seldom opened one in such a metal's own structure."]}, "run_times": {"this_property": ["r²SCAN+rVV10 single point with electric field gradients, 2 runs (7 atoms): 40 s (1,248 k-points) and 40 s (600 k-points) on 16 vCPUs.", "r²SCAN+rVV10 single point (7 atoms, 288 k-points): 39 s on 16 vCPUs (Intel Xeon).", "Together these used 32 vCPU-minutes."]}}